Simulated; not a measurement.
{"material": "amorphous Ge₁₇As₇Se₇₆", "family": "infrared chalcogenide glasses", "design": {"base": "Se", "second": "As", "second_percent": 7, "third": "Ge", "third_percent": 17, "fourth": null, "fourth_percent": 0}, "nominal_atomic_percent": {"As": 7.0, "Ge": 17.0, "Se": 76.0}, "method": "One cell of this glass, which learned potentials quenched from the melt and DFT then relaxed. One cell's values scatter about the glass's. The melts were cooled under a load, which was chosen to bring six trial glasses near their measured densities. So fast a quench leaves more disorder than a real glass has, and the composition may really crystallise or unmix. VASP then calculated the cells in r²SCAN+rVV10 at one k-point, without spin. A cell counts as relaxed if no force is over 0.15 eV/Å. A learned potential proposes how the ions follow a strain or a field, and directions in which it slides are pinned. That can leave one cell's modulus a fifth too high. The moduli are Voigt's averages, an upper bound. Neighbours are counted within 0.4 Å of the sum of their covalent radii but not across four-membered rings, and their means are over the atoms. The mean bond length averages each kind of bond's median. The formation energy is from the elements' crystals and molecules, whose runs had their own cutoff and k-meshes, with no correction. The electrons' responses are plain r²SCAN's. The spectrum is of independent electrons on a finer mesh, with the empty bands raised by HSE06's shift. Tauc's line is fitted where α is 100,000 to 400,000 per cm. The index is at 1550 nm, from that spectrum alone. The index leaves out the defects' absorption, below the Tauc gap or under 0.25 eV in r²SCAN. A nearly gapless cell's index can be a fifth from the others'.", "check_against_measurements": {"summary": "Against measurements on chalcogenide films and glasses, this method's mean error, and its root-mean-square error in a change, were: density 3% low and 4% (32 cases, and 1 with no value); Young's modulus 14% low and 20% (32 cases); index 7% high and 11% (18 cases); dielectric constant κ 4% high and 24% (8 cases, and 2 with no value); Tauc gap 22% low and 29% (27 cases). Over amorphous materials of all sorts, they were 1% high and 2% for 50 bond lengths, and 1% high and 13% for 53 coordination numbers. Between like materials the Tauc gap did no better than predicting no change. There were too few cases to judge dielectric constant κ. No formation energy or thermal conductivity was compared.", "properties": {"density": {"bar": "met", "least_change_taken_as_resolved": "10%"}, "Young's modulus": {"bar": "missed, with an error in a change of 20%, against a bar of 13% and 44% for predicting no change", "least_change_taken_as_resolved": "22%"}, "refractive index": {"bar": "missed, with an error in a change of 11%, against a bar of 3.5% and 22% for predicting no change", "least_change_taken_as_resolved": "13%"}, "mean bond length": {"bar": "missed, with an error in a change of 2.7% among films, against a bar of 2% and 22% for predicting no change", "least_change_taken_as_resolved": "4%"}, "mean coordination number": {"bar": "missed, with an error in a change of 13% (15% among films), against a bar of 10% and 69% for predicting no change", "least_change_taken_as_resolved": "17%"}}, "failed": {"Tauc gap, between like materials": "an error in a change of 29%, against a bar of 9% and 24% for predicting no change"}}, "atoms_in_the_cell": {"As": 8, "Ge": 17, "Se": 77}, "density_g_per_cm3": 4.211, "youngs_modulus_gpa": 13.567, "mean_coordination": 2.431, "mean_bond_length_angstrom": 2.383, "formation_energy_ev_per_atom": -0.095, "static_dielectric_constant": 8.092, "refractive_index": 2.506, "tauc_gap_ev": 1.847, "bulk_modulus_gpa": 11.762, "shear_modulus_gpa": 5.187, "electronic_dielectric_constant": 6.429, "hse06_gap_between_levels_at_gamma_ev": 1.131, "failures": [], "structure_from_the_learned_potential": {"cubic_cell_side_angstrom": 14.582, "positions_angstrom": {"As": [[12.563, 11.952, 1.106], [9.87, 6.427, 4.782], [1.114, 5.225, 5.03], [6.361, 12.764, 0.489], [3.426, 5.496, 13.112], [14.527, 0.422, 9.944], [5.65, 3.608, 11.221], [2.903, 13.761, 0.145]], "Ge": [[5.39, 6.759, 9.277], [6.95, 0.762, 9.827], [7.949, 11.393, 6.535], [12.086, 5.417, 2.206], [8.551, 0.169, 7.212], [3.313, 0.016, 8.733], [7.45, 3.762, 1.929], [0.264, 10.257, 6.094], [7.235, 4.329, 4.901], [2.987, 8.475, 11.242], [11.872, 6.053, 9.819], [3.097, 12.476, 6.561], [4.036, 5.699, 6.11], [0.688, 5.438, 0.504], [0.151, 8.743, 8.865], [10.409, 9.68, 5.92], [1.188, 11.044, 0.688]], "Se": [[1.874, 3.279, 3.791], [2.295, 12.439, 8.8], [7.24, 9.492, 1.692], [7.58, 2.215, 11.618], [5.743, 2.577, 0.822], [2.882, 11.424, 13.691], [11.394, 4.607, 4.315], [3.763, 10.437, 3.08], [14.238, 6.422, 2.412], [6.781, 9.326, 13.964], [2.953, 6.574, 4.203], [10.334, 7.846, 9.313], [7.017, 5.809, 3.041], [14.427, 3.229, 0.368], [2.146, 4.851, 7.22], [11.743, 12.29, 10.913], [8.213, 2.469, 3.763], [12.624, 7.044, 13.2], [6.052, 11.244, 7.904], [3.135, 6.438, 9.985], [11.4, 7.561, 6.279], [10.904, 13.633, 12.66], [11.569, 4.028, 8.546], [1.812, 1.783, 9.256], [7.9, 13.429, 5.342], [6.988, 1.867, 7.745], [11.811, 5.202, 12.041], [0.678, 13.135, 1.582], [3.485, 7.885, 13.488], [13.704, 10.142, 14.561], [8.671, 5.236, 6.527], [7.404, 11.48, 13.279], [14.407, 2.217, 3.713], [10.381, 11.047, 0.534], [5.11, 3.645, 5.648], [5.394, 7.411, 6.999], [6.344, 8.492, 10.585], [11.785, 10.948, 4.41], [12.111, 3.65, 0.58], [8.205, 9.573, 5.013], [4.04, 0.057, 6.479], [8.65, 13.724, 9.376], [11.176, 0.357, 4.619], [0.383, 6.939, 13.229], [4.913, 14.349, 10.474], [4.563, 9.998, 10.368], [1.937, 0.708, 13.08], [9.908, 8.864, 11.374], [1.303, 12.143, 5.068], [11.448, 2.422, 10.268], [12.664, 13.87, 14.165], [10.493, 1.396, 6.577], [9.104, 6.5, 0.128], [5.822, 5.057, 13.151], [0.901, 13.663, 11.706], [4.676, 10.78, 6.024], [9.105, 4.194, 0.226], [9.928, 11.07, 7.791], [1.879, 9.347, 2.227], [5.321, 8.685, 2.725], [13.574, 2.231, 11.231], [9.466, 12.543, 2.088], [1.786, 8.76, 7.124], [6.834, 4.923, 9.566], [11.87, 10.107, 11.786], [5.324, 0.982, 2.56], [10.725, 7.326, 1.686], [14.364, 1.217, 5.886], [3.096, 0.635, 2.361], [5.178, 14.287, 13.728], [0.879, 9.551, 10.997], [13.634, 9.569, 4.128], [8.312, 14.17, 0.852], [13.334, 10.461, 7.951], [2.99, 5.04, 0.868], [13.183, 13.889, 5.289], [14.046, 6.474, 8.903]]}}, "structure_relaxed_by_dft": {"cubic_cell_side_angstrom": 14.614, "positions_angstrom": {"As": [[12.502, 12.027, 1.047], [9.928, 6.453, 4.783], [1.112, 5.16, 4.971], [6.316, 12.538, 0.55], [3.644, 5.712, 13.208], [14.411, 0.254, 10.116], [5.666, 3.695, 11.419], [2.909, 13.766, 0.155]], "Ge": [[5.333, 6.785, 9.278], [6.908, 0.897, 9.755], [7.983, 11.46, 6.643], [12.171, 5.435, 2.14], [8.61, 0.217, 7.191], [3.17, 0.111, 8.691], [7.519, 3.706, 1.882], [0.247, 10.283, 6.084], [7.277, 4.346, 4.834], [3.021, 8.572, 11.219], [11.968, 6.058, 9.874], [3.091, 12.53, 6.56], [4.041, 5.711, 6.063], [0.769, 5.524, 0.477], [0.15, 8.835, 8.892], [10.388, 9.667, 6.087], [1.106, 11.102, 0.834]], "Se": [[1.974, 3.299, 3.683], [2.348, 12.49, 8.827], [7.298, 9.415, 1.863], [7.606, 2.253, 11.609], [5.67, 2.618, 0.867], [2.949, 11.493, 13.979], [11.453, 4.647, 4.259], [3.753, 10.351, 3.189], [14.29, 6.513, 2.352], [7.382, 9.072, 14.189], [2.86, 6.671, 4.241], [10.325, 7.768, 9.429], [7.196, 5.808, 2.937], [14.56, 3.304, 0.347], [2.193, 4.776, 7.168], [11.602, 12.306, 10.896], [8.231, 2.423, 3.747], [12.813, 7.146, 13.173], [6.052, 11.579, 7.958], [3.057, 6.532, 9.967], [11.413, 7.549, 6.377], [10.655, 13.52, 12.671], [11.753, 4.014, 8.602], [1.497, 1.722, 9.214], [8.086, 13.437, 5.338], [7.047, 1.943, 7.653], [11.973, 5.244, 12.101], [0.679, 13.287, 1.564], [3.733, 8.124, 13.453], [13.728, 10.286, 14.49], [8.697, 5.237, 6.486], [6.718, 11.184, 13.234], [14.546, 2.202, 3.555], [10.397, 10.941, 0.699], [5.113, 3.681, 5.461], [5.414, 7.386, 6.984], [6.349, 8.579, 10.452], [11.728, 11.035, 4.636], [12.221, 3.654, 0.533], [8.153, 9.58, 5.187], [3.958, 0.125, 6.456], [8.541, 13.801, 9.388], [11.247, 0.484, 4.624], [0.537, 6.976, 13.215], [4.725, 0.393, 10.485], [4.541, 10.057, 10.201], [1.93, 0.691, 13.151], [10.006, 8.767, 11.536], [1.3, 12.164, 5.066], [11.423, 2.42, 10.311], [12.423, 13.94, 14.112], [10.503, 1.516, 6.562], [9.21, 6.34, 14.571], [6.019, 5.129, 13.373], [0.993, 13.605, 11.785], [4.729, 10.862, 6.115], [9.182, 4.032, 0.164], [9.888, 11.023, 7.99], [1.794, 9.381, 2.342], [5.276, 8.575, 2.742], [13.463, 2.08, 11.413], [9.432, 12.486, 2.19], [1.792, 8.828, 7.158], [6.734, 4.912, 9.619], [11.918, 10.136, 11.744], [5.48, 0.848, 2.479], [10.703, 7.252, 1.585], [14.557, 1.265, 5.77], [3.291, 0.257, 2.38], [5.184, 14.11, 13.78], [0.889, 9.639, 11.027], [13.556, 9.691, 4.125], [8.281, 13.967, 0.792], [13.339, 10.512, 7.938], [3.083, 5.132, 0.863], [13.239, 14.023, 5.294], [14.111, 6.549, 8.94]]}}, "run_times": ["melt and quench on a learned NEP in LAMMPS, and an anneal on PET-MAD-S 1.6, 6 runs (97 to 102 atoms): 922 to 1,156 s each on 4 vCPUs (AMD EPYC).", "r²SCAN+rVV10 relaxation in VASP, 6 runs (97 to 102 atoms): 241 to 1,793 s each on 16 vCPUs (AMD EPYC, Intel Xeon).", "r²SCAN response to a field in VASP, 4 runs (97 to 102 atoms): 1,547 to 3,221 s each on 16 vCPUs (AMD EPYC).", "r²SCAN+rVV10 force constants in VASP, 4 runs (97 to 102 atoms): 674 to 777 s each on 16 vCPUs (AMD EPYC).", "r²SCAN+rVV10 elastic constants in VASP, 6 runs (97 to 102 atoms): 1,006 to 2,025 s each on 16 vCPUs (AMD EPYC).", "HSE06 levels in VASP, 4 runs (97 to 102 atoms): 200 to 320 s each on 16 vCPUs (AMD EPYC).", "r²SCAN optical spectrum in VASP, 4 runs (97 to 102 atoms): 684 to 1,839 s each on 16 vCPUs (AMD EPYC)."]}